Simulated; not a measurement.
{"formula": "Ru2RhPt", "space_group": "P4mm", "property": "orbital make-up of the electronic states", "method": {"name": "r²SCAN, with Löwdin's projections of the states", "program": "our DFT code", "known_error": "In our tests on 61 crystals, our DFT code and VASP agreed within 0.05 eV on a centre and 1 point on a share nine times in ten, but another choice of orbitals often changes a share by 10 to 60% of itself, and typically moves a centre by 0.1 eV, or by 0.3 for an early metal's d and 0.7 for a metal's p."}, "notes": ["Our DFT code projects the states on free atoms' orbitals, made orthogonal by Löwdin's method, and our own script averages over energy, so counts and shares are approximate.", "A shell's centre is the mean energy of the middle 80% of its filled states, over all its element's atoms, and its marks are the means around their 10% and 90% points. Its count includes its share of the bonds, so a formally empty shell has one too.", "Energies are from the Fermi level, and states are counted down to −12 eV. A shell may have gaps between its marks, so its centre is a mean and needn't be a level. Weight in a distant band can pull a mark far out, and the centre too.", "Densities of states are of both spins, and are converged to about 5%, except beside narrow peaks and in dips. Those at the Fermi level are averaged over about 0.1 eV, so beside a steep edge they take in its tail.", "The rest of the states lies in shells that aren't named, such as most elements' outer s, or in no orbital, as between the atoms. Most metals' empty p shells aren't projected on, so their neighbours' counts and shares take in part of that weight.", "These states are calculated without spin–orbit coupling, which would split Pt 5d."], "values": {"filled_shells": {"Ru 4d": {"electrons_per_atom": 7.1, "centre_eV": -3.2, "lower_mark_eV": -5.8, "upper_mark_eV": -0.7}, "Rh 4d": {"electrons_per_atom": 8.2, "centre_eV": -2.92, "lower_mark_eV": -5.6, "upper_mark_eV": -0.6}, "Pt 5d": {"electrons_per_atom": 8.9, "centre_eV": -3.96, "lower_mark_eV": -6.3, "upper_mark_eV": -1.2}}, "states_at_the_fermi_level_per_eV_per_atom": 1.07, "mean_states_per_eV_per_atom_in_ranges_from_the_fermi_level": {"−1.5 to 0 eV": 1.11, "−0.3 to 0 eV": 1.12, "0 to 0.3 eV": 1.02, "0 to 1.5 eV": 1.1}, "shares_at_the_fermi_level_percent": {"Ru 4d": 50, "Rh 4d": 28, "Pt 5d": 15, "the rest": 7}, "states_at_the_fermi_level_per_eV_per_atom_of_its_element": {"Ru 4d": 1.07, "Rh 4d": 1.17, "Pt 5d": 0.65}}, "structure": {"cell": {"a": 2.696, "c": 7.702}, "sites": [["Ru", "1a", 0, 0, 0], ["Ru", "1b", 0.5, 0.5, 0.235], ["Rh", "1a", 0, 0, 0.479], ["Pt", "1b", 0.5, 0.5, 0.7422]], "relaxed_in": "r²SCAN", "starting_structure": "a calculated one from the Alexandria database"}, "ground_state": {"method": "r²SCAN", "program": "our DFT code", "energy_above_hull_meV_per_atom": 26, "magnetic_order": "none"}, "notes_on_the_results": {"notes": ["Within 1.5 eV of the Fermi level the density of states, per eV and atom and averaged over about 0.1 eV, is highest (1.42) at +1.00 eV. Within 1.5 eV of the Fermi level it is lowest (0.87) at +0.40 eV."]}, "run_times": {"this_property": ["Our DFT code, r²SCAN single point with density of states (4 atoms, 845 k-points, 5,184-point k-mesh for the density of states): 35 s on 4 vCPUs (AMD EPYC)."]}}